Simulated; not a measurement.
{"formula": "Na3EuBr6", "space_group": "R3", "property": "Mössbauer parameters", "of": {"nucleus": "151Eu"}, "method": {"name": "r²SCAN+rVV10", "program": "dft", "known_error": "In our tests its isomer shifts missed 26 measured ones by 1.3 mm/s on average, of a range of 14."}, "notes": ["The parameters are for atoms at rest. Velocities are for the γ ray of 21.54 keV. The coupling is eQVzz, for the ground level's tabulated quadrupole moment Q of +903 mb (Stone, IAEA, INDC(NDS)-0833, 2021).", "The isomer shift is against EuF₃, from the density at the nucleus by a straight line that is fitted to the measured shifts of 26 sites. It spreads the shifts of Eu(II) about half as widely again as they are measured. For Eu(III) it has held only in oxides and a fluoride. Beside Cl and Br, r²SCAN left that ion partly divalent, and its shift 4 mm/s too low. We haven't compared this nucleus's calculated couplings with measured ones.", "Spin–orbit coupling is left out, which can move the gradients at and beside Eu. In our tests it moved some heavy elements' by next to nothing, and Bi's in Bi₂Se₃ by over half.", "The gradients are those of the magnetic state, whose order, uneven filling of the orbitals or slight distortion can give a site a gradient or an asymmetry that the structure's symmetry forbids.", "The remaining notes are on the crystal's structure and ground state.", "r²SCAN puts Eu's filled 4f levels too high, which narrows the gap of a compound of divalent Eu or closes it, and its volume can be 5% too small. It also binds trivalent Eu too weakly, by about 0.6 eV for each Eu atom beyond its usual error, in our test against measurement.", "Beside the open 4f shell of trivalent Ce, Eu or Yb, the gap in r²SCAN+rVV10 usually opens at the 4f levels, and was 4 to 8 times too narrow in our tests on five oxides.", "r²SCAN+rVV10 can choose the wrong magnetic order, or give one to a crystal that really has none."], "caution": "The crystal's structure or ground state is in some doubt; see the notes after the results.", "values": {"sites": {"Eu": {"isomer_shift_mm_per_s": -1.5, "quadrupole_coupling_mm_per_s": null}}}, "structure": {"cell": {"a": 7.282, "c": 19.964}, "sites": [["Na", "3a", 0, 0, 0], ["Na", "3a", 0, 0, 0.1934], ["Na", "3a", 0, 0, 0.494], ["Eu", "3a", 0, 0, 0.687], ["Br", "9b", 0.002, 0.6947, 0.5959], ["Br", "9b", 0.0275, 0.3449, 0.7627]], "relaxed_in": "r²SCAN+rVV10", "starting_structure": "a guess, made by putting other elements into another crystal's structure, and relaxing or resizing it with learned potentials"}, "ground_state": {"method": "r²SCAN+rVV10", "program": "dft", "energy_above_hull_meV_per_atom": 49, "magnetic_order": "ferromagnetic", "kind_of_order_is_decided_in_this_method": false}, "notes_on_the_results": {"notes": ["At Eu the calculation gives a quadrupole coupling eQVzz of +1.75 mm/s, from Vzz = +1.39 at 53° to its shortest bond (to Br) and η = 0.22, with Vzz in 10²¹ V/m².", "No quadrupole coupling is given as a value, since the f shell isn't half full, and this calculation can't be relied on for which of its orbitals are filled.", "No hyperfine field is given, since in our tests at Eu and Gd its contact part was 3 to 8 times the whole measured field.", "The remaining notes are on the crystal's structure and ground state.", "Its Eu has a moment of about 6 μB, which marks it as trivalent, or nearly so. The real trivalent ion has no moment in its ground state, since its orbital moment, which is left out here, cancels its spin. r²SCAN+rVV10 also puts its one empty majority-spin 4f level at or just above the Fermi level, which closes any real gap or makes it far too narrow.", "The magnetic order is undecided, since the lowest states are too close to rank with confidence. The spins lie 7.2 Å or more apart and hardly couple, so they would be paramagnetic at all but the lowest temperatures.", "A distortion to a lower symmetry strains the crystal by up to 1.5% and shifts atoms by up to 0.05 Å, which is averaged out in the structure that is given."]}, "run_times": {"this_property": ["r²SCAN+rVV10 single point with electric field gradients (10 atoms, 150 k-points, spin-polarised): 1.7 min on 16 vCPUs (Intel Xeon)."]}}